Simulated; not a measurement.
{"formula": "BeO", "space_group": "F-43m", "property": "dielectric response", "method": {"name": "r²SCAN perturbation theory, at 0 K", "program": "dft", "known_error": "In our tests against measurements, in r²SCAN, electronic permittivities of main-group and closed-shell compounds were typically 4% too high (65 crystals), and static ones under 20 were 4% off (85, mostly measured at room temperature)."}, "notes": ["The indices and the reflectance, at normal incidence, hold well below the gap and above the vibrations, and the polarisability is by Clausius and Mossotti's relation.", "The listed frequencies are harmonic, at Γ and transverse, with each degenerate set given once. Stability away from Γ wasn't calculated.", "The static permittivity is for a cell that keeps its shape, so it leaves out any part from a piezoelectric strain.", "The remaining notes are on the crystal's structure and ground state.", "The gap in r²SCAN is typically 20 to 30% too narrow, by our tests."], "caution": "The crystal's structure or ground state is in some doubt; see the notes after the results.", "structure": {"cell": {"a": 3.796}, "sites": [["Be", "4a", 0, 0, 0], ["O", "4c", 0.25, 0.25, 0.25]], "relaxed_in": "r²SCAN", "starting_structure": "a calculated one from the Alexandria database"}, "values": {"static_permittivity": 6.86, "electronic_permittivity": 2.96, "ionic_permittivity": 3.9, "refractive_index": 1.72, "principal_refractive_indices": [1.719, 1.719, 1.719], "birefringence": 0.0, "reflectance_below_the_gap": 0.07, "electronic_polarisability_Å3_per_formula_unit": 1.29, "static_permittivity_tensor": [[6.86, 0, 0], [0, 6.86, 0], [0, 0, 6.86]], "electronic_permittivity_tensor": [[2.96, 0, 0], [0, 2.96, 0], [0, 0, 2.96]], "born_charges_e": [{"site": "Be", "mean": 1.82}, {"site": "O", "mean": -1.82}], "infrared_active_frequencies_cm-1": [727], "permittivity_that_each_adds": [3.9], "other_optical_frequencies_cm-1": [], "highest_polar_longitudinal_frequency_cm-1": 1107}, "measured": ["Measured on BeO (alpha, P63mc): electronic permittivity 3 (300 K, approximate).", "Measured on BeO (P63mc): electronic permittivity 2.95 (square of refractive index).", "Measured on BeO (bromellite, P63mc): highest zone-centre phonon 1097 cm⁻¹ (Raman).", "Measured on BeO (P63mc): refractive index 1.718 (powder, fired at 1700 C).", "Measured on BeO (P63mc): refractive index 1.71 (average index).", "Measured on BeO (bromellite (wurtzite type), P63mc): refractive index 1.719 (at 589 nm).", "Measured on BeO (P63mc): size of the birefringence 0.014 (single crystal).", "Measured on BeO (bromellite, P63mc): size of the birefringence 0.015 (at 589 nm).", "Measured on BeO (P63mc): static permittivity 6.4 (ceramic, 298 K).", "Measured on BeO (P63mc): static permittivity 7.", "Measured on BeO (wurtzite, P63mc): zone-centre LO phonon 1085 cm⁻¹ (single crystal, A1).", "Measured on BeO (P63mc): zone-centre LO phonon 1070 cm⁻¹ (infrared Lorentz oscillator parameter).", "Measured on BeO (P63mc): zone-centre LO phonon 32.7 THz."], "ground_state": {"method": "r²SCAN", "program": "dft", "energy_above_hull_meV_per_atom": 7, "magnetic_order": "none"}, "notes_on_the_results": {"notes": ["The ions' part of the static permittivity comes from the vibration at 727 cm⁻¹, whose kinetic energy is 64% Be and 36% O.", "The remaining notes are on the crystal's structure and ground state.", "The crystal lies 7 meV per atom above another structure of this formula, a measured one (COD 9008861) in space group P6_3mc."]}, "run_times": {"this_property": ["r²SCAN DFPT Γ-point phonons, permittivity and Born charges with their ground state (2 atoms, 9×9×9 k-mesh, further k-points of its own for the field's response): 6 s on 4 vCPUs (AMD EPYC)."]}}